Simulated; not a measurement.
{"formula": "La2AgGa7", "space_group": "P4mm", "property": "electric field gradients and quadrupole couplings", "method": {"name": "r²SCAN", "program": "dft", "known_error": "In our tests on 74 crystals, 83 quadrupole couplings of various elements lay typically 10% from the measured ones, and within 25% four times in five, though small ones can be far off."}, "notes": ["The gradients are for atoms at rest. Vzz is the tensor's principal value of largest size. A coupling is the size of eQVzz/h, for the isotope's tabulated quadrupole moment Q (Stone, IAEA, INDC(NDS)-0833, 2021). A site's number counts its element's sites in the structure's order."], "caution": "Some of these results are doubtful; see the notes after them.", "values": {"sites": {"La1": {"Vzz_1e21_V_per_m2": 2.72, "asymmetry": 0.0, "isotope": "139La", "quadrupole_coupling_size_MHz": 13.5, "highest_NQR_line_MHz": 2.9}, "La2": {"Vzz_1e21_V_per_m2": 5.8, "asymmetry": 0.0, "isotope": "139La", "quadrupole_coupling_size_MHz": 28.9, "highest_NQR_line_MHz": 6.19}, "Ag": {"Vzz_1e21_V_per_m2": -1.24, "asymmetry": 0.0}, "Ga1": {"Vzz_1e21_V_per_m2": -1.86, "asymmetry": 0.0, "Vzz_axis": "along c (towards a neighbouring Ag)", "isotope": "69Ga", "quadrupole_coupling_size_MHz": 7.71, "highest_NQR_line_MHz": 3.86}, "Ga2": {"Vzz_1e21_V_per_m2": -0.4, "asymmetry": 0.0, "Vzz_axis": "along c (towards a neighbouring Ga)", "isotope": "69Ga", "quadrupole_coupling_size_MHz": 1.66, "highest_NQR_line_MHz": 0.828}, "Ga3": {"Vzz_1e21_V_per_m2": 0.14, "asymmetry": 0.0, "Vzz_axis": "along c (towards a neighbouring Ga)", "isotope": "69Ga", "quadrupole_coupling_size_MHz": 0.598, "highest_NQR_line_MHz": 0.299}, "Ga4": {"Vzz_1e21_V_per_m2": -6.53, "asymmetry": 0.06, "Vzz_axis": "along c", "isotope": "69Ga", "quadrupole_coupling_size_MHz": 27.0, "highest_NQR_line_MHz": 13.5}, "Ga5": {"Vzz_1e21_V_per_m2": -6.26, "asymmetry": 0.64, "Vzz_axis": "along c", "isotope": "69Ga", "quadrupole_coupling_size_MHz": 25.9, "highest_NQR_line_MHz": 13.8}}}, "structure": {"cell": {"a": 4.415, "c": 10.538}, "sites": [["La", "1a", 0, 0, 0], ["La", "1b", 0.5, 0.5, 0.4969], ["Ag", "1a", 0, 0, 0.6242], ["Ga", "1a", 0, 0, 0.3847], ["Ga", "1b", 0.5, 0.5, 0.1209], ["Ga", "1b", 0.5, 0.5, 0.8864], ["Ga", "2c", 0.5, 0, 0.2504], ["Ga", "2c", 0.5, 0, 0.7536]], "relaxed_in": "r²SCAN", "starting_structure": "a guess, made by putting other elements into another crystal's structure, and relaxing or resizing it with learned potentials"}, "ground_state": {"method": "r²SCAN", "program": "dft", "energy_above_hull_meV_per_atom": 6, "magnetic_order": "none"}, "notes_on_the_results": {"notes": ["At Ga3, a coarser mesh of k-points changes the gradient by 27%.", "By Löwdin's projections, Ga1's p orbital along the axis of Vzz holds 0.84 electrons, and the two across it 0.74 each on average; Ga4's p orbital along the axis of Vzz holds 0.79 electrons, and the two across it 0.63 each on average; Ga5's p orbital along the axis of Vzz holds 0.87 electrons, and the two across it 0.68 each on average. These counts move charge from anions to cations, so they compare only between sites with like neighbours, and to about 0.03 electron. In our tests an imbalance of under 0.2 electron followed the gradient poorly.", "At La1, La2 and Ag, a coarser mesh of k-points may change the gradient by up to a quarter, or by 0.04 × 10²¹ V/m² where it is small.", "The remaining notes are on the crystal's structure and ground state.", "The crystal lies 6 meV per atom above another structure of this formula, one from OQMD in space group P-4m2."]}, "run_times": {"this_property": ["r²SCAN single point with electric field gradients, 2 runs (10 atoms): 17 s (968 k-points) and 32 s (1,960 k-points) on 16 vCPUs (AMD EPYC).", "r²SCAN single point (10 atoms, 432 k-points): 41 s on 4 vCPUs (AMD EPYC).", "Together these used 16 vCPU-minutes."]}}